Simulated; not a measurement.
{"formula": "Ca2MgSb2", "space_group": "Cmc2_1", "property": "Raman spectrum", "method": {"name": "harmonic modes at Γ, from force constants by displacements in r²SCAN+rVV10, and Born charges and Raman tensors by perturbation theory in r²SCAN, with Placzek's formula for a powder's areas at 532 nm and 300 K, off resonance", "program": "The DFT code, with our own scripts for the modes, their symmetries and their areas", "known_error": "In our tests on 40 insulators, half of 110 measured Raman lines were met within 1.4%, and nine in ten within 7%; the line of largest area was the one that is measured strongest in 8 of 10 crystals (whose spectra we took from memory), and no efficiency was set against a measured one."}, "notes": ["Strongest means of largest area. Widths aren't calculated, and a narrow line may stand taller.", "Only a few kinds of bond are examined in naming a mode's motion, so it may also stretch others.", "Stability away from Γ wasn't calculated.", "The values leave out spin–orbit coupling.", "The remaining notes are on the crystal's structure and ground state.", "Without spin–orbit coupling, a narrow gap in r²SCAN+rVV10 of a compound of Sb, Te, Hg or Tl can be too wide as well as too narrow.", "With spin–orbit coupling a gap in r²SCAN+rVV10 is usually too narrow, so it needn't be nearer the real one than the gap without."], "caution": "Some of these results are doubtful; see the notes after them.", "structure": {"cell": {"a": 4.631, "b": 17.309, "c": 7.39}, "sites": [["Ca", "4a", 0, 0.0254, 0], ["Ca", "4a", 0, 0.1987, 0.3209], ["Mg", "4a", 0, 0.4013, 0.1663], ["Sb", "4a", 0, 0.177, 0.767], ["Sb", "4a", 0, 0.4349, 0.7834]], "relaxed_in": "r²SCAN+rVV10", "starting_structure": "a calculated one from the Open Quantum Materials Database"}, "values": {"lines_allowed_by_symmetry": 27, "strongest_line_cm-1": 80, "strongest_line_percent_of_area": 30, "strongest_line_efficiency_1e-9_per_cm_per_sr": 1900, "total_efficiency_1e-9_per_cm_per_sr": 6400, "lines": [{"frequency_cm-1": 68, "symmetry": "A1", "area_percent_of_strongest": 1, "kinetic_energy_and_motion": "Sb 82%"}, {"frequency_cm-1": 69, "symmetry": "B2", "area_percent_of_strongest": "<1", "kinetic_energy_and_motion": "Sb 92%"}, {"frequency_cm-1": 80, "symmetry": "A1", "area_percent_of_strongest": 100, "kinetic_energy_and_motion": "Sb 78%, Ca 19%"}, {"frequency_cm-1": 81, "symmetry": "A2", "area_percent_of_strongest": 15, "kinetic_energy_and_motion": "Sb 78%, Ca 15%"}, {"frequency_cm-1": 90, "symmetry": "A1", "area_percent_of_strongest": 32, "kinetic_energy_and_motion": "Ca 72%, Sb 27%"}, {"frequency_cm-1": 97, "symmetry": "B1", "area_percent_of_strongest": 8, "kinetic_energy_and_motion": "Sb 84%"}, {"frequency_cm-1": 100, "symmetry": "B2", "area_percent_of_strongest": 1, "kinetic_energy_and_motion": "Ca 59%, Sb 40%"}, {"frequency_cm-1": 101, "symmetry": "A2", "area_percent_of_strongest": 11, "kinetic_energy_and_motion": "Sb 95%"}, {"frequency_cm-1": 110, "symmetry": "B2", "area_percent_of_strongest": 2, "kinetic_energy_and_motion": "Sb 64%, Ca 29%"}, {"frequency_cm-1": 116, "symmetry": "A1", "area_percent_of_strongest": 90, "kinetic_energy_and_motion": "Sb 87%"}, {"frequency_cm-1": 125, "symmetry": "B2", "area_percent_of_strongest": 7, "kinetic_energy_and_motion": "Sb 85%"}, {"frequency_cm-1": 145, "symmetry": "B1", "area_percent_of_strongest": 1, "kinetic_energy_and_motion": "Ca 85%"}, {"frequency_cm-1": 147, "symmetry": "A2", "area_percent_of_strongest": "<1", "kinetic_energy_and_motion": "Ca 82%, Sb 15%"}, {"frequency_cm-1": 149, "symmetry": "A1", "area_percent_of_strongest": 6, "kinetic_energy_and_motion": "Ca 77%"}, {"frequency_cm-1": 158, "symmetry": "B2", "area_percent_of_strongest": 2, "kinetic_energy_and_motion": "Ca 67%, Sb 28%"}, {"frequency_cm-1": 163, "symmetry": "A2", "area_percent_of_strongest": 1, "kinetic_energy_and_motion": "Ca 99%"}, {"frequency_cm-1": 167, "symmetry": "A1", "area_percent_of_strongest": 18, "kinetic_energy_and_motion": "Ca 79%"}, {"frequency_cm-1": 175, "symmetry": "A1", "area_percent_of_strongest": 2, "kinetic_energy_and_motion": "Ca 88%"}, {"frequency_cm-1": 175, "symmetry": "B2", "area_percent_of_strongest": 2, "kinetic_energy_and_motion": "Mg 56%, Ca 33%; stretches Mg–Sb"}, {"frequency_cm-1": 180, "symmetry": "B1", "area_percent_of_strongest": 3, "kinetic_energy_and_motion": "Ca 75%, Sb 24%"}, {"frequency_cm-1": 188, "symmetry": "A1", "area_percent_of_strongest": 15, "kinetic_energy_and_motion": "Mg 73%, Sb 18%; stretches Mg–Sb"}, {"frequency_cm-1": 195, "symmetry": "B2", "area_percent_of_strongest": 3, "kinetic_energy_and_motion": "Ca 97%"}, {"frequency_cm-1": 246, "symmetry": "B2", "area_percent_of_strongest": "<1", "kinetic_energy_and_motion": "Ca 60%, Mg 38%"}, {"frequency_cm-1": 259, "symmetry": "B2", "area_percent_of_strongest": 1, "kinetic_energy_and_motion": "Mg 80%; stretches Mg–Sb"}, {"frequency_cm-1": 267, "symmetry": "A1", "area_percent_of_strongest": 5, "kinetic_energy_and_motion": "Mg 84%; stretches Mg–Sb"}, {"frequency_cm-1": 276, "symmetry": "A2", "area_percent_of_strongest": 7, "kinetic_energy_and_motion": "Mg 88%; stretches Mg–Sb"}, {"frequency_cm-1": 277, "symmetry": "B1", "area_percent_of_strongest": "<1", "kinetic_energy_and_motion": "Mg 86%; stretches Mg–Sb"}], "optical_modes_by_where_symmetry_allows_them": {"Raman": "5A2", "Raman and infrared": "9A1 + 4B1 + 9B2"}, "mean_electronic_permittivity": 9.24}, "ground_state": {"method": "r²SCAN+rVV10", "program": "dft", "energy_above_hull_meV_per_atom": 0, "magnetic_order": "none"}, "notes_on_the_results": {"notes": ["The line at 116 cm⁻¹ is 90% as strong as the strongest, so a small error could make them change places.", "In the vibration at 80 cm⁻¹, with the largest move of an atom taken as 0.1 Å, the first-order changes of length include +0.01 to +0.04 Å for Mg–Sb (2.78 to 2.96 Å long, and changing most at 2.89) and −0.02 to +0.16 Å for Ca–Sb (3.14 to 3.32 Å long, and changing most at 3.32).", "For the three strongest lines, the sites with at least 15% of the kinetic energy are: Sb1 (57%) and Sb2 (21%) in the A1 line at 80 cm⁻¹; Sb2 (54%) and Sb1 (34%) in the A1 line at 116 cm⁻¹; Ca2 (65%) and Sb2 (20%) in the A1 line at 90 cm⁻¹. An element's sites are numbered in the structure's order.", "With a least direct gap of only 1.12 eV in r²SCAN+rVV10, the Raman strengths are rough, and in our test a gap of 1.2 eV gave ZnO the wrong strongest line. They grow fast as a gap narrows, so any error in the gap shows in them, and a laser of 2.33 eV that is near the real gap, or above it, gives other strengths, by resonance.", "Polar modes are given at their transverse frequencies, with only the Raman area that is scattered within about 15 cm⁻¹ of those. Their longitudinal and oblique waves scatter at other frequencies, up to 290 cm⁻¹, and are left out of the lines, the total and the shares."]}, "run_times": {"this_property": ["r²SCAN+rVV10 finite-difference Γ-point phonons with their ground state (10 atoms, 120 k-points): 2.1 min on 16 vCPUs (AMD EPYC).", "r²SCAN DFPT permittivity and Born charges with their ground state (10 atoms, 120 k-points, 630-point k-mesh for the density and further k-points of its own for the field's response): 2.0 min on 16 vCPUs (AMD EPYC).", "r²SCAN DFPT Raman tensors and χ⁽²⁾ with their ground state (10 atoms, 75 k-points, 486-point k-mesh for the density and further k-points of its own for the field's response): 16 min on 16 vCPUs (Intel Xeon).", "Together these used 5.5 vCPU-hours."]}}